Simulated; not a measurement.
{"formula": "La3NiGa3Ge2", "space_group": "P-62m", "property": "Bader charges", "method": {"name": "r²SCAN, with Bader's analysis of the density", "program": "our DFT code", "known_error": "In our tests on over 100 crystals, our DFT code's and VASP's mean charges of an element differed by 0.01 e in the median, and by about 0.3 e at most, in perchlorates, where our DFT code's match a calculation with all the electrons."}, "notes": ["A Bader charge is not an oxidation state: in a salt it's usually smaller, and in an alloy it also counts how the atoms share the space.", "Our own script averages the atoms' charges, and gives any maximum of the density on a bond between two like atoms of a non-metal or metalloid to those atoms.", "Electrons between the atoms, as in an electride, count as an atom's unless the density has a maximum there."], "values": {"mean_charges_e": {"La": 1.38, "Ni": -0.68, "Ga": -0.29, "Ge": -1.28}, "mean_basin_volumes_Å3": {"La": 22.6, "Ni": 17.1, "Ga": 20.5, "Ge": 26.7}}, "structure": {"cell": {"a": 7.3, "c": 4.329}, "sites": [["La", "3f", 0.3969, 0, 0], ["Ni", "1a", 0, 0, 0], ["Ga", "3g", 0.7824, 0, 0.5], ["Ge", "2d", "1/3", "2/3", 0.5]], "relaxed_in": "r²SCAN", "starting_structure": "a calculated one from the Alexandria database"}, "ground_state": {"method": "r²SCAN", "program": "our DFT code", "energy_above_hull_meV_per_atom": 107, "magnetic_order": "none"}, "run_times": {"this_property": ["Our DFT code, r²SCAN single point with Bader charges (9 atoms, 588 k-points): 53 s on 4 vCPUs (Intel Xeon)."]}}